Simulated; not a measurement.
{"formula": "NiSbF", "space_group": "Pmmn", "property": "surface energy and work function", "of": {"face": "(1 0 0)", "termination": "NiSbF, with NiSbF at 1.57 Å beneath it as cut"}, "method": {"name": "r²SCAN on a slab", "program": "dft", "known_error": "In our r²SCAN tests on four faces of Fe and Ni, work functions were 0.25 to 1.0 eV too low, and Fe's mean surface energy matched measurement; other magnets' are untested."}, "notes": ["The slab was started in the crystal's magnetic order, and no other was tried at the face.", "The surface stress is rough: in our test on one face of a metal, it went from 0.8 to 1.9 N/m with the mesh and the thickness.", "The cut breaks 14.2 Ni–Sb (2.62 Å) and 7.1 Sb–Sb (3.14 Å) bonds per nm², for the two new faces together.", "The slab is bare and stoichiometric. A learned potential (PET-OMat) chose its cut and starting positions, from which r²SCAN relaxed it, with its middle held. A reconstruction may have been missed, and no other thickness was tried.", "The values leave out spin–orbit coupling.", "The remaining notes are on the crystal's structure and ground state.", "Without a U, r²SCAN can turn an insulating oxide or halide with moments into a metal."], "caution": "Some of these results are doubtful; see the notes after them.", "values": {"surface_energy_J_per_m2": 0.35, "work_function_eV": 4.84, "tensile_surface_stress_averaged_over_directions_N_per_m": -1.2, "outer_atoms_move_out_from_slab_middle_A": {"Ni": -0.91, "Sb": 0.03, "F": 0.58}}, "structure": {"origin_choice": 2, "cell": {"a": 3.136, "b": 4.179, "c": 6.724}, "sites": [["Ni", "2a", 0.25, 0.25, 0.2108], ["Sb", "2a", 0.25, 0.25, 0.8141], ["F", "2a", 0.25, 0.25, 0.4994]], "relaxed_in": "r²SCAN", "starting_structure": "a calculated one from the Open Quantum Materials Database", "slab": {"atoms": 24, "thickness_A": 12.5, "surface_cell": {"a": 4.18, "b": 6.72, "gamma": 90.0}}}, "ground_state": {"method": "r²SCAN", "program": "dft", "energy_above_hull_meV_per_atom": 410, "magnetic_order": "ferromagnetic", "kind_of_order_is_decided_in_this_method": false}, "notes_on_the_results": {"notes": ["Relaxing moves Ni atoms by up to 1.3 Å, so the values are of a face that has rearranged, and may no longer end as it was cut.", "The atoms of so soft a crystal can stay where the learned potential left them, with forces under the limit, so the outer atoms' moves are unsure.", "Another cut of this face gives 0.37 J/m².", "The remaining notes are on the crystal's structure and ground state.", "The crystal's relaxation began in space group Pmn2_1 with 6 atoms in the primitive cell, and ended within 0.03 Å of the higher symmetry of space group Pmmn.", "The magnetic order is undecided, since the lowest states are too close to rank with confidence. DFT often gives a metal weak moments that the real one lacks, so this one's may not be real."]}, "run_times": {"this_property": ["The learned potential PET-OMat, first guess at the structure, which DFT may not use (6 atoms): 7 s on 4 vCPUs (Intel Xeon).", "The learned potential PET-OMat, screening and relaxations of candidate slabs, 3 runs (at most 96 atoms): from 97 s (1 face) to 3.0 min (14 faces) on 16 vCPUs, summing to 7.2 min.", "r²SCAN relaxation in a fixed cell, 5 runs (spin-polarised, cell with vacuum): from 64 s (24 atoms, 54 k-points, 6 steps) to 8.1 min (48 atoms, 25 k-points, 10 steps) on 16 vCPUs, summing to 20 min.", "r²SCAN single point, 10 runs (spin-polarised): from 30 s (6 atoms, 2,457 k-points) to 4.5 min (36 atoms, 90 k-points, cell with vacuum) on 16 vCPUs (Intel Xeon), summing to 19 min.", "Together these used 12 vCPU-hours.", "These runs were for 5 cuts of its faces together."]}}